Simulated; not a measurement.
{"formula": "Ho2S3", "space_group": "P2_1/m", "property": "effective masses", "method": {"name": "r²SCAN without spin–orbit coupling or phonons, as the bare bands' conductivity masses, averaged over each edge's carriers at 300 K", "program": "Our DFT code and BoltzTraP2 26.3.1", "known_error": "We have no test with 4f electrons in the core, and in our tests against HSE06 with spin–orbit coupling, r²SCAN's mean masses were 8% off for the electrons of 12 semiconductors and 13% off for the holes of nine, which were mostly too light."}, "notes": ["A carrier's mass is the harmonic mean over directions.", "The distance to the next band is the least at one k-point, among the states within 0.1 eV of the edge.", "Real 4f levels, which are left out, can lie within the gap, and then take the place of a band edge.", "The remaining notes are on the crystal's structure and ground state.", "Ho is calculated as trivalent, with its 4f electrons held in the core, so their moment and levels are left out. Its PAW file is pslibrary's, regenerated with an added f projector that was set by agreement with VASP.", "The gap in r²SCAN is typically 20 to 30% too narrow, by our tests."], "caution": "The crystal's structure or ground state is in some doubt; see the notes after the results.", "values": {"electron_mass_mₑ": 0.66, "electron_masses_by_direction_mₑ": {"along b": 0.34, "at 4° from the normal to the bc plane": 0.83, "at 4° from c": 2.5}, "electron_density_of_states_mass_mₑ": 0.73, "effective_density_of_conduction_states_at_300_K_per_cm3": 1.6e+19, "conduction_bottom_at": "Γ", "distance_to_the_next_conduction_band_eV": 0.09, "hole_mass_mₑ": 1.2, "hole_masses_by_direction_mₑ": {"at 13° from [10−1]": 0.85, "along b": 1.1, "at 17° from [101]": 2.3}, "hole_density_of_states_mass_mₑ": 1.1, "effective_density_of_valence_states_at_300_K_per_cm3": 3e+19, "valence_top_at": "Γ", "distance_to_the_next_valence_band_eV": 0.12}, "structure": {"cell": {"a": 10.125, "b": 3.997, "c": 17.544, "beta": 98.63}, "sites": [["Ho", "2e", 0.0133, 0.25, 0.1009], ["Ho", "2e", 0.3112, 0.25, 0.4798], ["Ho", "2e", 0.3124, 0.25, 0.7794], ["Ho", "2e", 0.3757, 0.25, 0.0699], ["Ho", "2e", 0.67, 0.25, 0.7184], ["Ho", "2e", 0.9513, 0.25, 0.3852], ["S", "2e", 0.1325, 0.25, 0.9687], ["S", "2e", 0.1814, 0.25, 0.3185], ["S", "2e", 0.231, 0.25, 0.6272], ["S", "2e", 0.4479, 0.25, 0.9247], ["S", "2e", 0.4929, 0.25, 0.2321], ["S", "2e", 0.5488, 0.25, 0.5758], ["S", "2e", 0.7896, 0.25, 0.8686], ["S", "2e", 0.8623, 0.25, 0.2177], ["S", "2e", 0.8845, 0.25, 0.5326]], "relaxed_in": "r²SCAN", "starting_structure": "a calculated one from the Materials Project"}, "ground_state": {"method": "r²SCAN", "program": "our DFT code", "energy_above_hull_meV_per_atom": 8, "magnetic_order_without_4f_moments": "none"}, "notes_on_the_results": {"notes": ["The remaining notes are on the crystal's structure and ground state.", "The crystal lies 8 meV per atom above another structure of this formula, one built by analogy with a form of Tm₂S₃, in space group Ia-3."]}, "run_times": {"this_property": ["Our DFT code, r²SCAN single point with band energies, 6 runs (30 atoms, 16 k-points): from 13 s (bands at 28 k-points) to 65 s (bands at 320 k-points) on 16 vCPUs (AMD EPYC), summing to 4.5 min.", "BoltzTraP2, band interpolation and Boltzmann transport (30 atoms, 6 bands, 469 irreducible k-points): 10 s on 4 vCPUs (AMD EPYC).", "Together these used 72 vCPU-minutes."]}}